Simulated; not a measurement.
{"formula": "Zr3RhSe", "space_group": "Cmcm", "property": "relaxed structure and formation energy", "method": {"name": "r²SCAN", "program": "dft", "known_error": "On compounds other than oxides and halides in our tests, it missed measured formation enthalpies by 0.06 eV per atom and volumes by 1.6% on average. Its competing phases and elements may have used any of our builds. Put on one zero, their energies agreed within 0.13 meV per atom in nine of ten, but about one magnetic run in fifty ended in another state."}, "notes": ["The hull is built from a list of measured and predicted phases of these elements, in the same method. Most of those were relaxed by a learned potential and then loosely by DFT, which in a few left the potential's cell as it was.", "In our tests the cohesive energies of 22 transition metals missed by 0.4 eV per atom on average, and a compound carries its elements' errors in proportion.", "The states at the Fermi level are averaged over about 0.1 eV.", "A label such as Zr1 counts that element's sites, in the structure's order.", "The formation energy is relative to ω-Zr (lower in r²SCAN than its usual form), fcc Rh and trigonal Se.", "Our list of phases has no other structure of this formula, so none was compared."], "values": {"formation_energy_eV_per_atom": -0.91, "energy_above_hull_meV_per_atom": 76, "cohesive_energy_eV_per_atom": 5.92, "band_gap_eV": 0.0, "states_at_fermi_level_per_eV_per_atom": 0.42, "unenhanced_sommerfeld_coefficient_mJ_per_K2_per_mol_of_atoms": 0.99, "density_g_per_cm3": 7.24, "volume_Å3_per_atom": 20.88, "magnetic_order": "none", "dimensions_of_bonding": 3, "is_polar": false, "nearest_neighbours_Å": {"Zr–Se": 2.61, "Zr–Rh": 2.69}, "neighbours": {"Zr1": "2 Se at 2.61 Å, 2 Rh at 2.69 Å and 12 Zr at 3.52 to 3.79 Å", "Zr2": "3 Rh (2 at 2.70 and 1 at 3.37 Å), 2 Se at 2.72 Å and 10 Zr at 3.26 to 3.79 Å", "Rh": "8 Zr (2 at 2.69, 4 at 2.70 and 2 at 3.37 Å)", "Se": "6 Zr (2 at 2.61 and 4 at 2.72 Å) [SeZr₆ octahedron, angles 81 to 99°]"}, "shortest_distances_of_other_pairs_Å": {"Rh–Rh": 3.52}, "lowest_mixture_of_other_formulas": [{"formula": "Zr6RhSe2", "space_group": "Pnnm", "share_of_atoms": 0.6, "formation_energy_eV_per_atom": -0.911, "structure_is_by_analogy": true}, {"formula": "ZrRh", "space_group": "Pnma", "share_of_atoms": 0.267, "formation_energy_eV_per_atom": -0.871, "structure_is_from": "the Materials Project"}, {"formula": "ZrSe", "space_group": "P-6m2", "share_of_atoms": 0.133, "formation_energy_eV_per_atom": -1.554, "structure_is_from": "the Materials Project"}], "energy_above_that_mixture_meV_per_atom": 76}, "structure": {"cell": {"a": 3.521, "b": 12.21, "c": 9.717}, "sites": [["Zr", "4c", 0, 0.0773, 0.25], ["Zr", "8f", 0, 0.3423, 0.0801], ["Rh", "4c", 0, 0.7434, 0.25], ["Se", "4a", 0, 0, 0]], "relaxed_in": "r²SCAN", "before_relaxation": {"source": "a calculated one from the Open Quantum Materials Database", "space_group": "Cmcm", "cell": {"a": 3.529, "b": 12.211, "c": 9.722}, "sites": [["Zr", "4c", 0, 0.077, 0.25], ["Zr", "8f", 0, 0.3421, 0.0781], ["Rh", "4c", 0, 0.744, 0.25], ["Se", "4a", 0, 0, 0]]}}, "notes_on_the_results": {"notes": ["DFT reaches this structure both by itself and after a learned potential has taken the relaxation's first steps. No distortion of lower symmetry was looked for, except any that an order of spins or orbitals brings, so the crystal may be unstable against one.", "No lower state came from starting with parallel spins."]}, "run_times": {"relaxation_and_ground_state": ["The learned potential PET-MAD, first guess at the structure, which DFT may not use (10 atoms): 12 s on 4 vCPUs (Intel Xeon).", "r²SCAN single point, 6 runs (10 atoms): from 18 s (180 k-points, spin-polarised, light settings) to 33 s (81 k-points, spin-polarised) on 4 vCPUs, summing to 2.3 min.", "r²SCAN relaxation (10 atoms, 180 k-points, 7 steps): 33 s on 16 vCPUs (Intel Xeon).", "r²SCAN relaxation (10 atoms, 80 k-points, 3 steps): 16 s on 4 vCPUs (Intel Xeon).", "r²SCAN single point with band energies (10 atoms, 240 k-points, bands at 187 k-points): 9 s on 16 vCPUs (AMD EPYC).", "Together these used 22 vCPU-minutes."]}}